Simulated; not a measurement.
{"formula": "La5Ge2C2", "space_group": "Pbam", "property": "Raman spectrum", "method": {"name": "harmonic modes at Γ, from force constants by displacements in r²SCAN", "program": "The DFT code, with our own scripts for the modes and their symmetries", "known_error": "In our tests on 8 metals, half of 23 measured Raman lines were met within 2.1%, but three were 13 to 15% off."}, "notes": ["Only a few kinds of bond are examined in naming a mode's motion, so it may also stretch others.", "The lines' areas aren't calculated.", "Scattering by magnons is left out.", "The k-points can move a metal's low modes far: in our tests a denser mesh raised one by half in one metal, and made a large imaginary one real in another.", "The remaining notes are on the crystal's structure and ground state.", "r²SCAN can give a metal moments that are too large, or that the real one lacks, and can choose the wrong order."], "caution": "Some of these results are doubtful; see the notes after them.", "structure": {"cell": {"a": 8.242, "b": 12.995, "c": 4.321}, "sites": [["La", "2a", 0, 0, 0], ["La", "4g", 0.1768, 0.289, 0], ["La", "4h", 0.1648, 0.5623, 0.5], ["Ge", "4h", 0.0417, 0.8281, 0.5], ["C", "4g", 0.0422, 0.4542, 0]], "relaxed_in": "r²SCAN", "starting_structure": "a measured one from the Crystallography Open Database"}, "values": {"lines_allowed_by_symmetry": 24, "strongest_line_cm-1": null, "strongest_line_percent_of_area": null, "strongest_line_efficiency_1e-9_per_cm_per_sr": null, "total_efficiency_1e-9_per_cm_per_sr": null, "lines": [{"frequency_cm-1": 45, "symmetry": "Ag", "kinetic_energy_and_motion": "La 62%, Ge 38%"}, {"frequency_cm-1": 59, "symmetry": "B2g", "kinetic_energy_and_motion": "La 84%, Ge 16%"}, {"frequency_cm-1": 77, "symmetry": "B1g", "kinetic_energy_and_motion": "La 99%"}, {"frequency_cm-1": 85, "symmetry": "B3g", "kinetic_energy_and_motion": "La 100%"}, {"frequency_cm-1": 86, "symmetry": "Ag", "kinetic_energy_and_motion": "La 94%"}, {"frequency_cm-1": 88, "symmetry": "B3g", "kinetic_energy_and_motion": "La 100%"}, {"frequency_cm-1": 89, "symmetry": "B2g", "kinetic_energy_and_motion": "La 98%"}, {"frequency_cm-1": 105, "symmetry": "B1g", "kinetic_energy_and_motion": "La 67%, Ge 33%"}, {"frequency_cm-1": 127, "symmetry": "Ag", "kinetic_energy_and_motion": "La 93%"}, {"frequency_cm-1": 131, "symmetry": "Ag", "kinetic_energy_and_motion": "Ge 70%, La 30%"}, {"frequency_cm-1": 136, "symmetry": "B1g", "kinetic_energy_and_motion": "Ge 93%"}, {"frequency_cm-1": 137, "symmetry": "B3g", "kinetic_energy_and_motion": "Ge 100%"}, {"frequency_cm-1": 139, "symmetry": "Ag", "kinetic_energy_and_motion": "Ge 79%, La 21%"}, {"frequency_cm-1": 140, "symmetry": "B1g", "kinetic_energy_and_motion": "La 69%, Ge 31%"}, {"frequency_cm-1": 142, "symmetry": "B2g", "kinetic_energy_and_motion": "Ge 82%, La 18%"}, {"frequency_cm-1": 142, "symmetry": "B1g", "kinetic_energy_and_motion": "La 75%, Ge 25%"}, {"frequency_cm-1": 152, "symmetry": "B1g", "kinetic_energy_and_motion": "La 81%, Ge 19%"}, {"frequency_cm-1": 154, "symmetry": "Ag", "kinetic_energy_and_motion": "La 99%"}, {"frequency_cm-1": 340, "symmetry": "Ag", "kinetic_energy_and_motion": "C 99%; turns C₂ groups"}, {"frequency_cm-1": 354, "symmetry": "B1g", "kinetic_energy_and_motion": "C 99%; turns C₂ groups"}, {"frequency_cm-1": 450, "symmetry": "B3g", "kinetic_energy_and_motion": "C 100%; turns C₂ groups"}, {"frequency_cm-1": 455, "symmetry": "B2g", "kinetic_energy_and_motion": "C 100%; turns C₂ groups"}, {"frequency_cm-1": 1231, "symmetry": "Ag", "kinetic_energy_and_motion": "C 100%; stretches C–C"}, {"frequency_cm-1": 1234, "symmetry": "B1g", "kinetic_energy_and_motion": "C 100%; stretches C–C"}], "optical_modes_by_where_symmetry_allows_them": {"Raman": "8Ag + 8B1g + 4B2g + 4B3g", "infrared": "4B1u + 9B2u + 9B3u", "neither Raman nor infrared": "5Au"}}, "ground_state": {"method": "r²SCAN", "program": "dft", "energy_above_hull_meV_per_atom": 0, "magnetic_order": "antiferromagnetic"}, "notes_on_the_results": {"notes": ["In r²SCAN the crystal has no gap, so any laser would be in resonance.", "A separate calculation of its harmonic spectrum, by frozen waves, found no imaginary mode at its own wavevectors.", "The remaining notes are on the crystal's structure and ground state.", "Its volume ends 6% smaller and its cell's a ends 7% shorter than in the measured structure from which it began, which is beyond the usual error."]}, "run_times": {"this_property": ["r²SCAN finite-difference Γ-point phonons with their ground state (18 atoms, 210 k-points, spin-polarised): 80 min on 16 vCPUs (Intel Xeon)."]}}